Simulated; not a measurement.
{"formula": "Nd2Ni2Al", "space_group": "Immm", "property": "surface energy and work function", "of": {"face": "(0 1 1)", "termination": "Nd, with Ni at 0.19 Å beneath it as cut"}, "method": {"name": "r²SCAN on a slab", "program": "our DFT code", "known_error": "In our r²SCAN tests, work functions were 0.2 eV too low on average and up to 0.7 (37 faces of 16 crystals), and five elements' mean surface energies within 21% of measurement; compounds' are untested."}, "notes": ["The slab has no spin, so any moment that Ni would take up at the face is left out.", "The surface stress is rough: in our test on one face of a metal, it went from 0.8 to 1.9 N/m with the mesh and the thickness.", "The slab is bare and stoichiometric. A learned potential (PET-OMat) chose its cut and starting positions, from which r²SCAN relaxed it. A reconstruction may have been missed, and no other thickness was tried.", "The remaining notes are on the crystal's structure and ground state.", "Nd is calculated as trivalent, with its 4f electrons held in the core, so their moment and levels are left out. Its PAW file is pslibrary's, regenerated with an added f projector that was set by agreement with VASP."], "values": {"surface_energy_J_per_m2": 1.09, "work_function_eV": 2.58, "tensile_surface_stress_averaged_over_directions_N_per_m": 1.6, "outer_atoms_move_out_from_slab_middle_A": {"Nd": 0.12}}, "structure": {"cell": {"a": 4.252, "b": 5.459, "c": 8.619}, "sites": [["Nd", "4i", 0, 0, 0.2997], ["Ni", "4g", 0, 0.2578, 0], ["Al", "2b", 0, 0.5, 0.5]], "relaxed_in": "r²SCAN", "starting_structure": "a calculated one from the Materials Project", "slab": {"atoms": 15, "thickness_A": 13.8, "surface_cell": {"a": 4.25, "b": 5.53, "gamma": 67.4}}}, "ground_state": {"method": "r²SCAN", "program": "our DFT code", "energy_above_hull_meV_per_atom": 2, "magnetic_order_without_4f_moments": "none"}, "notes_on_the_results": {"notes": ["The cut breaks 18.4 Nd–Ni (3.04 Å), 13.8 Nd–Nd (3.45 to 3.56 Å), 9.2 Nd–Al (3.23 Å) and 4.6 Ni–Ni (2.64 Å) bonds per nm², for the two new faces together."]}, "run_times": {"this_property": ["The learned potential PET-OMat, first guess at the structure, which DFT may not use (5 atoms): 15 s on 4 vCPUs (AMD EPYC).", "The learned potential PET-OMat, screening and relaxations of candidate slabs, 3 runs (at most 112 atoms): from 42 s (1 face) to 91 s (13 faces) on 16 vCPUs, summing to 3.0 min.", "Our DFT code, r²SCAN relaxation in a fixed cell (20 atoms, 63 k-points, cell with vacuum, 5 steps): 22 s on 16 vCPUs (AMD EPYC).", "Our DFT code, r²SCAN single point, 3 runs: from 58 s (20 atoms, 130 k-points, cell with vacuum) to 94 s (5 atoms, 2,535 k-points) on 4 vCPUs, summing to 3.6 min.", "Our DFT code, r²SCAN relaxation in a fixed cell, 4 runs (cell with vacuum): from 21 s (15 atoms, 81 k-points, 4 steps) to 83 s (40 atoms, 28 k-points, 6 steps) on 16 vCPUs (AMD EPYC), summing to 3.5 min.", "Our DFT code, r²SCAN single point, 5 runs: from 23 s (10 atoms, 1,020 k-points) to 99 s (40 atoms, 60 k-points, cell with vacuum) on 16 vCPUs (AMD EPYC), summing to 4.5 min.", "Our DFT code, r²SCAN single point (5 atoms, 1,700 k-points): 36 s on 4 vCPUs (AMD EPYC).", "Together these used 3.3 vCPU-hours.", "These runs were for 5 cuts of its faces together."]}}